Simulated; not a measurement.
{"film": "amorphous InGaZnO₄", "defect": "an oxygen vacancy", "series": "Oxygen vacancies in amorphous InGaZnO₄, from site to site", "method": "Plane-wave PAW DFT in our DFT code, at the one k-point (¼, ¼, ¼) and at the film's own fixed lattice. r²SCAN found the structures, with the middle of a smooth cutoff at 330 eV in the searches and then at 540 eV. HSE06, DD-PBE0 and HISS are single points at those structures, at 510 eV. DD-PBE0 has 1/ε∞ = 0.276 of exact exchange, by the film's calculated ε∞, and HISS is a double range-separated hybrid. An even number of electrons was relaxed without spin, and then tested for a lower magnetic state in r²SCAN, but in the hybrids only at saddles with a narrow gap. \"HSE06, relaxed\" is no single point, but has each structure converged again in HSE06. At each charge DFT relaxed starting structures about the site, and for a full shell that stayed there a learned potential proposed more. The lowest form at the site was taken, which needn't be the lowest in the cell. Where hops were searched, it then settled, step by step, into any lower minimum that it reaches with its electrons kept, either over less than 0.2 eV or, if that minimum is no hop away, by a way no higher than its lowest hop. Values are for the settled form unless they say otherwise. A vacancy lies at that O site of the perfect film which is left over when all O are matched to those by the least movement, so it can move while trapped electrons stay on some of the same metals. An ionised one often settles at another site, and its main level then includes that move. Annealing, which wasn't done, would let an ionised one find lower sites and the glass close up further about it, and so raise its levels. A formation energy has the Fermi level at the conduction edge, counts O from ½O₂ and H from ½H₂ at rest, and has Kumagai and Oba's correction for a charge's images. A level (q/q′) is the Fermi level at which those charges tie. Levels are counted from the same method's conduction edge in the perfect cell, with its atoms at rest, so a negative one is in the gap and a positive one in the band. That edge is at Γ, from a 2×2×2 mesh. Electrons that spread over more than a quarter of the atoms are the band's, and give no value. Atoms' shares and charges, lengths and harmonic wavenumbers are r²SCAN's. A free energy adds the ideal gas and three modes for each atom that comes or goes, and no other change in the film's vibrations or edges. To see whether the glass itself had relaxed, each full shell's form was undone, with any missing O put back in the best of up to 25 holes. A form one hop away wasn't, and may include such a gain. It's the end of one of the lowest few hops, and others may end lower. In, Ga and Zn count as bonded to O within 2.65, 2.35 and 2.5 Å, and to H within 2.45, 2.2 and 2.25. A bond to O is broken or made if it passes that by 0.15 Å on both sides. Coordinates are in Å from the O, the vacant site, the H or the middle of two H.", "film's_making": "The film is modelled by 8 cubic, periodic and stoichiometric cells of 168 atoms, with no surface and no hydrogen of their own. A learned potential cooled each from a melt, at 10 K/ps from 1,900 to 700 K, at no pressure. r²SCAN relaxed the cells to zero pressure, though a cube keeps a shear stress of about 1 GPa, and aged them: it put a vacancy (neutral, and +2) or a proton at each O, or a hydride beside each metal atom, relaxed, undid that and relaxed again, and kept any form that was over 0.04 eV lower with no O–O or metal–metal bond. A wider search can still find lower ones. A sputtered or ALD film isn't made so, and its structure may differ.", "known_errors": "At 34 sites r²SCAN's search was repeated with twice the effort and another seed. Of their 60 forms, 49 kept their energy within 0.05 eV. Seven came out lower, by up to 0.4 eV (about 30% of r²SCAN's gap), and four higher, by up to 0.75. Forms in five compositions were relaxed again in cells eight times as large, in r²SCAN at the lower cutoff and with no new search. Some bare vacancies then gave their electrons to the band, and fell by 0.4 to 1.5 eV (30% of r²SCAN's gap or more), so the small cell can hold forms that a film wouldn't. They were all three neutral ones whose filled level lay within 0.3 eV of the conduction edge, three of 13 from there to 0.7, and seven of nine at +1 within 0.6, but none of 13 deeper forms. With electrons kept at the defect, 39 levels moved by 0.05 eV (root mean square; 4% of that gap), and 81 formation energies by 0.06, but 20 others, in which more than five atoms move over 0.5 Å, by 0.18 (15%). At the same structures, 16 r²SCAN levels differed in VASP by 0.04 eV, and 40 formation energies by 0.07 (root mean squares; 3 and 5% of the gap). From each method's conduction edge, 29 levels lay on average 0.57 eV higher in r²SCAN than in the RPA with G₀W₀'s edge, and 0.40 higher in HSE06 (19 and 14% of G₀W₀'s gap). DD-PBE0's and HISS's differed from the RPA's by 2 and 5% of it (root mean squares), though their gaps are 17% wider. Where the ionised vacancy barely stays at its site, how far it settles depends on the search. ", "lab_check": "We found no measured thermodynamic level or formation energy of this defect in an amorphous film, so those and their trends with composition are unchecked. In crystalline ZnO, each method makes the vacancy deep, with no stable +1 charge, as is observed. Its filled level's depth there was 32% (1.0 eV) less than its absorption peak's energy in HSE06, which misses our bar of 0.8 eV, and 9 to 11% less in DD-PBE0 and HISS. With no bar set, 53 neutral vacancies' filled levels in amorphous InGaZnO₄ were compared with the mean optical depths of states in two sorts of transistor, which were put down to vacancies only by comparison with DFT. On average HSE06's were 17 and 31% too shallow, DD-PBE0's 36 and 13% too deep, and HISS's within 15%. HSE06's gap of amorphous InGaZnO₄ is 21% under measured ones, and DD-PBE0's and HISS's are 8 to 9% over.", "cell": {"atoms": "In24 Ga24 Zn24 O96", "side_Å": 12.75, "film's_density_g/cm³": 5.84}, "site": "cell 6, site 149 (In3Ga), an O that was chosen at random, apart from its cell's others", "that_O_in_the_perfect_film": {"its_metals_(and_how_many_O_each_has)": "Ga at 2.11 Å (5 O), In at 2.11 Å (5 O), In at 2.14 Å (6 O), In at 2.19 Å (6 O)", "Bader_charge_e": -1.3, "electron's_potential_energy_over_the_mean_at_O_eV": -0.08, "atoms_within_3.5_Å_xyz": "O 0.00 0.00 0.00; Ga 0.95 1.88 -0.12; In 1.18 -0.92 -1.49; In -2.00 0.54 -0.52; In -0.09 -0.21 2.18; O 1.48 1.19 -1.80; O 0.61 1.84 1.84; O -2.02 0.75 1.69; O -0.80 2.65 -0.42; O 1.36 -2.69 -0.38; O -0.50 -2.34 2.03; O 1.88 -1.16 2.28; O -0.21 -1.34 -3.01; Ga 1.30 -2.68 1.44; O -3.07 -1.25 -0.11; Zn -2.08 -2.49 0.99; O -2.12 0.82 -2.66"}, "cell's_gap_eV": {"r²SCAN": 1.39, "HSE06": 2.47, "DD-PBE0": 3.43, "HISS": 3.43, "HSE06, relaxed": 2.52}, "calculated_static_permittivity_in_the_correction": 13.1, "charges": [{"charge": "+2", "starting_structures": "28, of which 3 went to another place or bonding", "film's_change": {"furthest_move": "Zn by 1.57 Å", "move_over_0.5_Å": "3 Zn and 2 O", "bonds_broken": "3 In–O and 3 Zn–O", "bonds_made": "2 Zn–O"}, "atoms_within_3.5_Å_xyz": "Ga 1.21 1.71 -0.06; In -2.09 0.47 -0.69; O 0.52 1.41 1.71; O -0.76 2.15 -0.49; In -0.35 -0.46 2.35; O 1.44 0.92 -1.73; In 1.36 -1.21 -1.75; O -2.12 0.50 1.54; O -2.04 -1.55 -0.81; O 1.02 -2.57 -0.24; Zn -0.90 -2.92 0.00; O 1.76 -1.13 2.34; O 3.09 0.71 0.60; O -0.56 -2.51 1.95; In -1.24 2.63 1.65; O -0.19 -1.35 -3.09; Ga 1.35 -2.71 1.60", "formation_energy_eV": {"r²SCAN": 3.89, "HSE06": 4.04, "DD-PBE0": 4.89, "HISS": 5.13, "HSE06, relaxed": 4.07}, "of_which_the_images'_correction_in_r²SCAN_eV": 0.4, "a_lower_form_one_hop_away": {"hop": "the vacancy moves", "barrier_in_r²SCAN_eV": 0.6, "formation_energy_eV": {"r²SCAN": 2.32, "HSE06": 2.47, "DD-PBE0": 3.29, "HISS": 3.42, "HSE06, relaxed": 2.52}}}, {"charge": "+1", "starting_structures": "2, of which 1 gave electrons to the conduction band", "trapped_electrons": {"of_the_highest_filled_level": "In with 5 O has 17% (and gains 0.31 e), In with 4 O has 14% (and gains 0.25 e)", "closest_of_those_metals": "In–In at 3.57 Å, against 3.63 in the perfect film"}, "film's_change": {"furthest_move": "Ga by 0.23 Å"}, "trapped_electrons'_Kohn–Sham_level_eV": {"r²SCAN": -0.54, "HSE06": -1.03, "DD-PBE0": -1.86, "HISS": -1.52, "HSE06, relaxed": -0.97}, "formation_energy_eV": {"r²SCAN": 4.13, "HSE06": 4.14, "DD-PBE0": 4.6, "HISS": 4.94, "HSE06, relaxed": 4.16}, "of_which_the_images'_correction_in_r²SCAN_eV": 0.13}, {"charge": "0", "starting_structures": "32", "trapped_electrons": {"of_the_highest_filled_level": "In with 4 O has 18% (and gains 0.58 e), In with 4 O has 16% (and gains 0.50 e)", "closest_of_those_metals": "In–In at 3.07 Å, against 3.63 in the perfect film"}, "film's_change": {"furthest_move": "In by 0.40 Å"}, "atoms_within_3.5_Å_xyz": "In 0.86 -0.80 -1.30; In -1.91 0.36 -0.61; In -0.13 -0.22 2.23; Ga 1.08 2.17 -0.13; O 0.63 1.73 1.69; O 1.47 1.26 -1.69; O -1.98 0.72 1.64; O -0.72 2.74 -0.43; O 1.24 -2.66 -0.37; O 1.84 -1.10 2.18; O -0.54 -2.32 2.04; Ga 1.26 -2.68 1.45; O -0.24 -1.35 -3.03; Zn -2.12 -2.50 1.00; O -3.18 -1.29 -0.06", "trapped_electrons'_Kohn–Sham_level_eV": {"r²SCAN": -0.67, "HSE06": -1.23, "DD-PBE0": -2.06, "HISS": -1.73, "HSE06, relaxed": -1.29}, "formation_energy_eV": {"r²SCAN": 3.87, "HSE06": 3.62, "DD-PBE0": 3.69, "HISS": 4.1, "HSE06, relaxed": 3.62}}], "level_(+2/0)_from_the_conduction_edge_eV": {"r²SCAN": -0.01, "HSE06": -0.21, "DD-PBE0": -0.6, "HISS": -0.52, "HSE06, relaxed": -0.22}, "that_level_with_the_lower_forms_one_hop_away_eV": {"r²SCAN": 0.77, "HSE06": 0.57, "DD-PBE0": 0.2, "HISS": 0.34, "HSE06, relaxed": 0.55}, "stable_charge_at_the_conduction_edge,_before_any_hop": {"r²SCAN": "0", "HSE06": "0", "DD-PBE0": "0", "HISS": "0", "HSE06, relaxed": "0"}, "those_methods_agree_on_it": true, "levels_with_every_charge_at_the_chosen_site_eV": {"(+2/+1)": {"r²SCAN": 0.25, "HSE06": 0.1, "DD-PBE0": -0.29, "HISS": -0.19, "HSE06, relaxed": 0.09}, "(+1/0)": {"r²SCAN": -0.27, "HSE06": -0.52, "DD-PBE0": -0.91, "HISS": -0.84, "HSE06, relaxed": -0.54}}, "correlation_energy_U_there,_the_second_electron's_level_less_the_first's_eV": {"r²SCAN": -0.52, "HSE06": -0.61, "DD-PBE0": -0.62, "HISS": -0.66, "HSE06, relaxed": -0.63}, "notes": ["At charge +2, the film doesn't go back once the defect is undone, but in r²SCAN stays 0.10 eV over where it began.", "At charge +1, in r²SCAN, the highest filled level lies over the conduction edge or within 0.6 eV of it, so in a larger cell the band may take its electrons.", "In r²SCAN, HSE06, DD-PBE0, HISS and relaxed HSE06, the other charge is the stable one after that hop."], "note_on_the_runs": "A run of rough relaxations has up to four, with the time of all and the steps of the longest.", "run_times": ["rough r²SCAN relaxations of a search, in our DFT code, 7 runs (167 to 168 atoms): 53 to 586 s each on 4 vCPUs (AMD EPYC).", "relaxations with a learned potential, and not DFT, 2 runs (167 atoms): 6 to 8 s each on one shared H100.", "rough r²SCAN relaxations of a search, in our DFT code, 21 runs (167 to 168 atoms): 60 to 550 s each on 8 vCPUs (AMD EPYC).", "r²SCAN relaxation and single point, in our DFT code, 4 runs (167 to 168 atoms): 163 to 253 s each on 8 vCPUs (AMD EPYC).", "single points in HSE06, DD-PBE0, HISS, with the search for lower states, in our DFT code, 4 runs (167 to 168 atoms): 36 to 94 s each on one H200.", "HSE06 relaxation and single point, in our DFT code, 4 runs (167 to 168 atoms): 20 to 39 s each on one H200.", "the molecule O₂ in each method, in our DFT code (2 atoms): 231 s on 8 vCPUs (AMD EPYC).", "r²SCAN force constants by finite differences, in our DFT code (168 atoms): 177 s on 8 vCPUs (AMD EPYC).", "r²SCAN relaxation and single point, in our DFT code (168 atoms): 17 s on one H100.", "single points in r²SCAN, HSE06, DD-PBE0, HISS, with the search for lower states, in our DFT code (168 atoms): 146 s on one H100.", "single points in HSE06, with the search for lower states, in our DFT code (168 atoms): 40 s on one H100."]}